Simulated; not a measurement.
{"formula": "BiGeTe3", "space_group": "P-31m", "property": "point defect", "of": {"defect": "Br on Te's site"}, "method": {"name": "HSE06 supercell at one k-point, with the atoms held where r²SCAN+rVV10 left them after a search in PBEsol, and corrected for its size", "program": "VASP 6.6.1, with our DFT code for the band gap and the permittivities, and pydefect 0.10.1 for the correction"}, "notes": ["Charges from +1 to −1 were calculated, in a supercell of 50 atoms whose images lie 10.3 Å apart. There, at one mean-value k-point, away from Γ, VASP relaxed twelve defect structures with PBEsol, and then, with r²SCAN+rVV10, the best at each charge that the defect held. A relaxation stops, often at its first step in the second functional, once it is predicted to gain under 4 meV more in the first or 8 meV in the second, and that gain is counted. One that runs out of steps may have up to 50 meV left. The size correction (after Kumagai and Oba) uses a static permittivity of 11 to 36 by axis, from our DFT code's perturbation theory with r²SCAN. That functional gives this crystal a direct gap of only 0.54 eV, so the permittivity is a rough one, from a coarse k-mesh that avoids the points of high symmetry.", "Only the nearest neighbours are listed, so longer bonds may be left out.", "The remaining notes are on the crystal's structure and ground state.", "Without spin–orbit coupling, the gap in r²SCAN+rVV10 of a compound of Pb, Bi or Po can be far wider than the real one, as it is in PbTe and Bi₂Te₃.", "With spin–orbit coupling a gap in r²SCAN+rVV10 is usually too narrow, so it needn't be nearer the real one than the gap without."], "caution": "Some of these results are doubtful; see the notes after them.", "values": {"host_band_gap_eV": 0.75}, "structure": {"cell": {"a": 7.359, "c": 7.258}, "sites": [["Bi", "2c", "1/3", "2/3", 0], ["Ge", "2e", 0, 0, 0.1661], ["Te", "6k", 0.3349, 0, 0.277]], "relaxed_in": "r²SCAN+rVV10", "starting_structure": "a calculated one, made by putting other elements into a structure from the Materials Project or the Crystallography Open Database and relaxing it with the learned potential PET-OMat"}, "ground_state": {"method": "r²SCAN+rVV10", "program": "our DFT code", "energy_above_hull_meV_per_atom": 0, "magnetic_order": "none"}, "notes_on_the_results": {"notes": ["VASP then ran HSE06 on four of the defect's structures and on the perfect cell, with the atoms held. Those are the states that were stable in r²SCAN or might become so, and the hybrid hasn't tested any other charge. The valence-band top is the perfect cell's highest level, moved by r²SCAN's step from its k-point to the true top, and the gap of 0.7 eV is HSE06's by our DFT code. Spin–orbit coupling is left out, and may narrow that gap by up to about 1 eV.", "As the Fermi level rises through the gap, the defect's charge seems to go from +1 to −1. (+1/−1) isn't settled: at a charge of 0, not every starting structure settled in the search for a distortion that traps its electron. Whatever that state's energy, the charges +1 and −1 cross 0.52 eV above the valence-band top and 0.23 eV below the conduction-band bottom, so the donor level is at least that deep. The charge of −1 may not be stable at all, since the state at a charge of 0 may lie lower.", "Counting from the valence-band top, the study from r²SCAN+rVV10's energies, in the same gap, has (+1/−1) at 0.44 eV.", "At a charge of +1, it has 1 Ge at 2.47 Å, where Te had 1 Ge at 2.59 Å, and lies 0.3 Å off the site. At a charge of −1, it has 2 Bi at 3.00 Å and 1 Ge at 2.99 Å, where Te had 1 Ge at 2.59 Å and 2 Bi at 3.17 Å, and lies 0.6 Å off the site, and 2 Ge atoms have moved 0.8 to 0.9 Å off their sites.", "Not every starting structure settled in the search for a distortion that traps an electron at a charge of +1, so a lower state at a charge of 0 may have been missed.", "These further numbers aren't settled. By HSE06's own states, at +1, 0 and −1, (+1/0) lies 0.09 eV inside the conduction band."], "on_the_method": {"known_error": "Twenty donors' levels were 0.13 eV from measured ones on average, but the eight deeper than 0.1 eV were 0.3 off and the worst 1.2."}}, "run_times": {"this_property": ["Our DFT code, r²SCAN single point, 2 runs (10 atoms): 6 s (36 k-points) and 9 s (5×5×5 k-mesh) on 4 vCPUs (AMD EPYC).", "Our DFT code, r²SCAN single point with band energies (10 atoms, 81 k-points, bands at 66 k-points): 9 s on 16 vCPUs (AMD EPYC).", "Our DFT code, r²SCAN single point with band energies, 2 runs (10 atoms, 81 k-points): 10 s (bands at 22 k-points) and 10 s (bands at 21 k-points) on 4 vCPUs (AMD EPYC).", "Our DFT code, HSE06 single point with band energies (10 atoms, 4×4×4 k-mesh, bands at 1 k-point): 49 s on 16 vCPUs (AMD EPYC).", "Our DFT code, r²SCAN single point with band energies (10 atoms, 4×4×4 k-mesh, bands at 4 k-points): 7 s on 4 vCPUs (Intel Xeon Platinum 8488C).", "Our DFT code, r²SCAN DFPT permittivity and Born charges with their ground state (10 atoms, 3×3×3 k-mesh): 6.8 min on 4 vCPUs (Intel Xeon 6975P-C).", "Our DFT code, r²SCAN DFPT Γ-point phonons with their ground state (10 atoms, 3×3×3 k-mesh): 20 min on 4 vCPUs (AMD EPYC 9R45).", "pydefect, finite-size charge corrections, 20 runs: 2 to 3 s each on 4 vCPUs (AMD EPYC), summing to 47 s.", "Its runs, timed or not, include those on the perfect crystal, and the semilocal search for the defect's structures."]}}